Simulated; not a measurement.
{"formula": "PtSnS4", "space_group": "C2/m", "property": "electronic permittivity and Born charges", "method": {"name": "HSE06 perturbation theory, with the ions held, on the structure from r²SCAN+rVV10", "program": "dft", "known_error": "In our tests of HSE06 on 19 crystals without moments, the electronic permittivity was typically 2% from the measured one, and at worst 35% too low."}, "notes": ["The indices and the reflectance, at normal incidence, hold well below the gap and above the vibrations, and the polarisability is by Clausius and Mossotti's relation. A single permittivity is a mean over directions, and the single index and the reflectance follow from the mean electronic permittivity. The principal indices are listed lowest first, and the birefringence is their spread.", "Tensors have x along a and y in the plane of a and b, and a Born tensor is that of the atom at its site's listed position, with a row for each direction of the field. An element's sites are numbered in the structure's order.", "The structure's stability wasn't tested in HSE06.", "The values leave out spin–orbit coupling.", "The remaining notes are on the crystal's structure and ground state.", "The gap in r²SCAN+rVV10 is typically 20 to 30% too narrow, by our tests."], "caution": "Some of these results are doubtful; see the notes after them.", "values": {"electronic_permittivity": 8.47, "refractive_index": 2.91, "principal_refractive_indices": [2.406, 3.044, 3.219], "birefringence": 0.813, "reflectance_below_the_gap": 0.239, "electronic_polarisability_Å3_per_formula_unit": 21.4, "electronic_permittivity_tensor": [[5.91, 0, -0.64], [0, 10.4, 0], [-0.64, 0, 9.15]], "born_charges_e": [{"site": "Pt", "mean": 1.03, "tensor": [[-0.27, 0, -0.1], [0, 2.76, 0], [-0.06, 0, 0.61]]}, {"site": "Sn", "mean": 4.01, "tensor": [[1.9, 0, -1.06], [0, 4.7, 0], [-1.51, 0, 5.44]]}, {"site": "S1", "mean": -1.48, "tensor": [[-0.64, 0, 0.28], [0, -1.55, 0], [0.29, 0, -2.25]]}, {"site": "S2", "mean": -1.04, "tensor": [[-0.17, 0, 0.3], [0, -2.18, 0], [0.5, 0, -0.78]]}]}, "structure": {"cell": {"a": 11.412, "b": 3.605, "c": 6.221, "beta": 100.86}, "sites": [["Pt", "2a", 0, 0, 0], ["Sn", "2d", 0, 0.5, 0.5], ["S", "4i", 0.1247, 0, 0.3552], ["S", "4i", 0.3841, 0, 0.1063]], "relaxed_in": "r²SCAN+rVV10", "starting_structure": "a calculated one from the Alexandria database"}, "ground_state": {"method": "r²SCAN+rVV10", "program": "dft", "energy_above_hull_meV_per_atom": 3, "magnetic_order": "none"}, "notes_on_the_results": {"notes": ["Light that passes straight through the layers has indices of 3.044 and 3.219, which differ by 0.175.", "Where the gap without exact exchange is narrow or closed, as it is here, HSE06's electronic permittivity can be far off."]}, "run_times": {"this_property": ["HSE06 single point (6 atoms, 36 k-points): 9 s on 16 vCPUs (Intel Xeon).", "HSE06 DFPT permittivity and Born charges with their ground state (6 atoms, 36 k-points, further k-points of its own for the field's response): 68 s on 16 vCPUs (AMD EPYC).", "Together these used 21 vCPU-minutes."]}}